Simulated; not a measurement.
{"formula": "LiBeP", "space_group": "P4/nmm", "property": "point defect", "of": {"defect": "C on P's site"}, "method": {"name": "HSE06 supercell at one k-point, with the atoms held where r²SCAN left them after a search in PBEsol, and corrected for its size", "program": "VASP 6.6.1, with our DFT code for the band gap and the permittivities, and pydefect 0.10.1 for the correction"}, "notes": ["Charges from +1 to −1 were calculated, in a supercell of 60 atoms whose images lie 10.1 Å apart. There, at one mean-value k-point, away from Γ, VASP relaxed ten defect structures with PBEsol, and then, with r²SCAN, the best at each charge that the defect held. A relaxation stops, often at its first step in the second functional, once it is predicted to gain under 4 meV more in the first or 8 meV in the second, and that gain is counted. One that runs out of steps may have up to 50 meV left. The size correction (after Kumagai and Oba) uses a static permittivity of 10.9 to 16.4 by axis.", "Only the nearest neighbours are listed, so longer bonds may be left out.", "A shallow level's depth isn't the hybrid's own, since the model takes its mass and permittivity from the study in r²SCAN.", "The remaining notes are on the crystal's structure and ground state.", "The gap in r²SCAN is typically 20 to 30% too narrow, by our tests."], "caution": "Some of these results are doubtful; see the notes after them.", "values": {"host_band_gap_eV": 1.77, "stable_charges": [0, -1], "transition_levels": [{"charges": "0/-1", "above_valence_band_eV": 0.03, "below_conduction_band_eV": 1.74, "kind": "shallow acceptor"}]}, "structure": {"origin_choice": 2, "cell": {"a": 3.608, "c": 6.003}, "sites": [["Li", "2c", 0.25, 0.25, 0.3535], ["Be", "2a", 0.75, 0.25, 0], ["P", "2c", 0.25, 0.25, 0.783]], "relaxed_in": "r²SCAN", "starting_structure": "a measured one from the Crystallography Open Database"}, "ground_state": {"method": "r²SCAN", "program": "our DFT code", "energy_above_hull_meV_per_atom": 0, "magnetic_order": "none"}, "notes_on_the_results": {"notes": ["VASP then ran HSE06 on two of the defect's structures and on the perfect cell, with the atoms held. Those are the states that were stable in r²SCAN or might become so, and the hybrid hasn't tested any other charge. The valence-band top is the perfect cell's highest level, moved by r²SCAN's step from its k-point to the true top, and the gap of 1.8 eV is HSE06's by our DFT code.", "As the Fermi level rises through the gap, the defect's charge goes from 0 to −1. (0/−1) is shallow: no deeper state of its hole was found, and a hydrogen-like model with a calculated band mass of 0.38 free-electron masses binds it by roughly 0.025 eV. No positive state was found to be stable in the gap.", "Counting from the valence-band top, the study from r²SCAN's energies, in the same gap, has (0/−1) shallow, about 0.025 eV from the valence-band top by a hydrogen-like model.", "At a charge of −1, it has 4 Be at 1.81 Å and 5 Li at 2.60 to 2.72 Å, where P had 4 Be at 2.23 Å and 5 Li at 2.58 to 2.68 Å, and lies 0.3 Å off the site.", "In HSE06 some of the charge is in a band at a charge of 0, so that state is left out.", "These further numbers aren't settled. A state at a charge of 0 isn't counted, since some of the charge is in a band. If it is counted, then by HSE06's own states, at 0 and −1, (0/−1) lies 0.24 eV above the valence-band top. The energy of so spread a hole depends on the cell. At its one k-point, the perfect crystal's highest filled level lies 0.13 eV below the valence-band top, and the hole gains up to 0.17 eV by exchange with itself."], "on_the_method": {"known_error": "Only two deep acceptors' levels were checked, which were 0.06 and 0.13 eV deeper than measured."}}, "run_times": {"this_property": ["Our DFT code, r²SCAN single point (6 atoms, 128 k-points): 7 s on 4 vCPUs (Intel Xeon Platinum 8259CL).", "Our DFT code, HSE06 single point with band energies (6 atoms, 128 k-points, bands at 3 k-points): 17 s on 16 vCPUs (AMD EPYC).", "Our DFT code, r²SCAN single point with band energies (6 atoms, 216 k-points, bands at 4 k-points): 5 s on 4 vCPUs (AMD EPYC).", "Our DFT code, r²SCAN DFPT Γ-point phonons, permittivity and Born charges with their ground state (6 atoms, 192 k-points, 600-point k-mesh for the density and further k-points of its own for the field's response): 35 s on 4 vCPUs (AMD EPYC).", "pydefect, finite-size charge corrections, 10 runs: 2 to 3 s each on 4 vCPUs, summing to 22 s.", "Its runs, timed or not, include those on the perfect crystal, and the semilocal search for the defect's structures."]}}